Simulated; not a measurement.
{"formula": "SrNiIn2", "space_group": "Cmcm", "property": "electric field gradients and quadrupole couplings", "method": {"name": "r²SCAN", "program": "our DFT code", "known_error": "In our tests on 74 crystals, 83 quadrupole couplings of various elements lay typically 10% from the measured ones, and within 25% four times in five, though small ones can be far off."}, "notes": ["The gradients are for atoms at rest. Vzz is the tensor's principal value of largest size. A coupling is the size of eQVzz/h, for the isotope's tabulated quadrupole moment Q (Stone, IAEA, INDC(NDS)-0833, 2021). A site's number counts its element's sites in the structure's order.", "Spin–orbit coupling is left out, which can move the gradients at and beside In. In our tests it moved some heavy elements' by next to nothing, and Bi's in Bi₂Se₃ by over half.", "The gradient at Ni is less sure than the known error says. In our repeats of gradients over 0.3 × 10²¹ V/m² that passed our other checks, our DFT code's and VASP's sizes differed by over a quarter at 17 of 48 sites of Ni and 12 of 44 of Ir, against 4% of all others."], "caution": "Some of these results are doubtful; see the notes after them.", "structure": {"cell": {"a": 4.613, "b": 18.326, "c": 4.693}, "sites": [["Sr", "4c", 0, 0.109, 0.25], ["Ni", "4c", 0, 0.315, 0.25], ["In", "4c", 0, 0.4526, 0.25], ["In", "4c", 0, 0.7498, 0.25]], "relaxed_in": "r²SCAN", "starting_structure": "a calculated one from the Alexandria database"}, "values": {"sites": {"Sr": {"Vzz_1e21_V_per_m2": 1.16, "asymmetry": 0.39, "isotope": "87Sr", "quadrupole_coupling_size_MHz": 8.59, "highest_NQR_line_MHz": 1.41}, "Ni": {"Vzz_1e21_V_per_m2": -0.62, "asymmetry": 0.52, "isotope": "61Ni", "quadrupole_coupling_size_MHz": 2.45, "highest_NQR_line_MHz": 1.28}, "In1": {"Vzz_1e21_V_per_m2": 12.7, "asymmetry": 0.73, "Vzz_axis": "along a", "isotope": "115In", "quadrupole_coupling_size_MHz": 236, "highest_NQR_line_MHz": 37.6}, "In2": {"Vzz_1e21_V_per_m2": 6.2, "asymmetry": 0.36, "Vzz_axis": "along b", "isotope": "115In", "quadrupole_coupling_size_MHz": 116, "highest_NQR_line_MHz": 19.1}}}, "ground_state": {"method": "r²SCAN", "program": "our DFT code", "energy_above_hull_meV_per_atom": 86, "magnetic_order": "none"}, "notes_on_the_results": {"notes": ["By Löwdin's projections, In1's p orbital along the axis of Vzz holds 0.72 electrons, and the two across it 0.77 each on average; In2's p orbital along the axis of Vzz holds 0.74 electrons, and the two across it 0.75 each on average. These counts move charge from anions to cations, so they compare only between sites with like neighbours, and to about 0.03 electron. In our tests an imbalance of under 0.2 electron followed the gradient poorly.", "At Sr and Ni, a coarser mesh of k-points may change the gradient by up to a quarter, or by 0.04 × 10²¹ V/m² where it is small.", "The remaining notes are on the crystal's structure and ground state.", "Another structure of this formula, one built by analogy with a form of SrPdIn₂, in space group Cmcm too but with its atoms arranged differently, lies 33 meV per atom below the crystal."]}, "run_times": {"this_property": ["Our DFT code, r²SCAN single point with electric field gradients, 2 runs (8 atoms): 17 s (1,080 k-points) and 31 s (1,944 k-points) on 16 vCPUs (Intel Xeon).", "Our DFT code, r²SCAN single point (8 atoms, 540 k-points): 66 s on 4 vCPUs (Intel Xeon).", "Together these used 17 vCPU-minutes."]}}